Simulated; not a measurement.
{"formula": "BaBr2·H2O", "space_group": "Pnma", "property": "spin–orbit splittings at the band edges", "method": {"name": "r²SCAN with spin–orbit coupling", "program": "dft", "known_error": "In our tests on 11 semiconductors with no atom heavier than tellurium, r²SCAN's split-off energies were typically 5% under the measured ones (in Carrier and Wei, arXiv:cond-mat/0403409), while its gaps are usually too narrow, and its spin splittings have had only one test against measurement (Sakano et al., arXiv:1205.3005)."}, "notes": ["The bands, and so the gap, were made self-consistent with spin–orbit coupling, with no atom moved.", "The crystal has an inversion, which with time reversal keeps every level twofold, so no band's spins are split.", "The remaining notes are on the crystal's structure and ground state.", "The gap in r²SCAN is typically 20 to 30% too narrow, by our tests."], "caution": "Some of these results are doubtful; see the notes after them.", "values": {"r²SCAN_gap_without_the_coupling_eV": 5.14, "r²SCAN_gap_with_the_coupling_eV": 5.02, "valence_top_at": "Γ", "conduction_bottom_at": "Γ", "valence_spin_splitting_meV": 0, "valence_spin_splitting_coefficient_α_eV_Å": 0, "conduction_spin_splitting_meV": 0, "conduction_spin_splitting_coefficient_α_eV_Å": 0}, "structure": {"cell": {"a": 11.666, "b": 4.617, "c": 9.477}, "sites": [["Ba", "4c", 0.1905, 0.25, 0.1149], ["O", "4c", 0.168, 0.25, 0.6096], ["H", "4c", 0.1091, 0.25, 0.6822], ["H", "4c", 0.1242, 0.25, 0.5226], ["Br", "4c", 0.3848, 0.25, 0.85], ["Br", "4c", 0.3972, 0.25, 0.3808]], "relaxed_in": "r²SCAN", "starting_structure": "a guess, made by putting other elements into another crystal's structure, and relaxing or resizing it with learned potentials"}, "ground_state": {"method": "r²SCAN", "program": "dft", "energy_above_hull_meV_per_atom": 0, "magnetic_order": "none"}, "notes_on_the_results": {"notes": ["Without the coupling, the valence edge at Γ has three levels within 310 meV. With it, the second pair of levels there lies 179 meV lower than the first, and the third 414 meV lower. The closest fit to one threefold level has a split-off energy of 227 meV. That doesn't count as a value, since levels so far apart may be unrelated, and fit by chance.", "Without the coupling, the conduction edge isn't a threefold level that lies clear of the other bands, so it gets no split-off energy."]}, "run_times": {"this_property": ["r²SCAN+SOC single point with band energies (24 atoms, 20 k-points, with a search for the band edges over many further k-points): 13 s on 16 vCPUs (AMD EPYC)."]}}